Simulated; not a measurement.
{"formula": "LaBiO3", "space_group": "R-3", "property": "dielectric response", "method": {"name": "r²SCAN perturbation theory, at 0 K", "program": "dft", "known_error": "In our tests of r²SCAN on salts of Pb or Bi, without spin–orbit coupling, the static permittivity was typically 17% from the measured one and up to 68% (12 crystals), and no electronic permittivity under 10 was compared with a measurement."}, "notes": ["The indices and the reflectance, at normal incidence, hold well below the gap and above the vibrations, and the polarisability is by Clausius and Mossotti's relation. A single permittivity is a mean over directions, and the single index and the reflectance follow from the mean electronic permittivity. The principal indices are listed lowest first, and the birefringence is their spread.", "Tensors have x along a and y in the plane of a and b, and a Born tensor is that of the atom at its site's listed position, with a row for each direction of the field.", "The listed frequencies are harmonic, at Γ and transverse, with each degenerate set given once. Stability away from Γ wasn't calculated.", "The remaining notes are on the crystal's structure and ground state.", "With spin–orbit coupling a gap in r²SCAN is usually too narrow, so it needn't be nearer the real one than the gap without."], "caution": "Some of these results are doubtful; see the notes after them.", "structure": {"cell": {"a": 6.328, "c": 14.963}, "sites": [["La", "6c", 0, 0, 0.1304], ["Bi", "6c", 0, 0, 0.3525], ["O", "18f", 0.0354, 0.2782, 0.7429]], "relaxed_in": "r²SCAN", "starting_structure": "a calculated one from the Alexandria database"}, "values": {"static_permittivity": 26.1, "electronic_permittivity": 4.87, "ionic_permittivity": 21.2, "refractive_index": 2.21, "principal_refractive_indices": [2.151, 2.234, 2.234], "birefringence": 0.082, "reflectance_below_the_gap": 0.142, "electronic_polarisability_Å3_per_formula_unit": 11.6, "static_permittivity_tensor": [[29.2, 0, 0], [0, 29.2, 0], [0, 0, 19.9]], "electronic_permittivity_tensor": [[4.99, 0, 0], [0, 4.99, 0], [0, 0, 4.63]], "born_charges_e": [{"site": "La", "mean": 4.28, "tensor": [[4.23, -0.28, 0], [0.28, 4.23, 0], [0, 0, 4.37]]}, {"site": "Bi", "mean": 4.01, "tensor": [[4.43, 0.12, 0], [-0.12, 4.43, 0], [0, 0, 3.16]]}, {"site": "O", "mean": -2.76, "tensor": [[-2.36, 0.38, -0.15], [0.28, -3.41, -0.92], [-0.56, -0.51, -2.51]]}], "infrared_active_frequencies_cm-1": [105, 173, 200, 209, 292, 317, 401, 566], "permittivity_that_each_adds": [4.47, 0.85, 9.43, 3.4, 0.65, 0.74, 1.58, 0.1], "other_optical_frequencies_cm-1": [92, 107, 150, 162, 197, 234, 297, 377, 420, 544], "highest_polar_longitudinal_frequency_cm-1": 604}, "ground_state": {"method": "r²SCAN", "program": "dft", "energy_above_hull_meV_per_atom": 84, "magnetic_order": "none"}, "notes_on_the_results": {"notes": ["The k-mesh may be coarse for the vibrations. It wasn't refined further, since a small error in their forces would change the static permittivity by under 4%.", "Of the 21.2 that the ions add to the mean permittivity, 9.43 comes from the vibration at 200 cm⁻¹ (kinetic energy 78% O and 19% La), 4.47 from that at 105 cm⁻¹ (44% La, 43% Bi and 13% O) and 3.40 from that at 209 cm⁻¹ (96% O). The polar vibrations' mean frequency, weighted by what each adds and taken over inverse squares, is 166 cm⁻¹.", "The lowest optical vibration's kinetic energy is 78% Bi and 16% La, and the highest one's 99% O.", "The structure's symmetry forbids piezoelectricity.", "The remaining notes are on the crystal's structure and ground state.", "Another structure of this formula, one built by analogy with a form of LaAsO₃, in space group P2_1/m, lies 5 meV per atom below the crystal.", "Without spin–orbit coupling, a wide gap in r²SCAN of an oxide of Bi is typically within about 10% of the measured edge of absorption."]}, "run_times": {"this_property": ["r²SCAN DFPT Γ-point phonons, permittivity and Born charges with their ground state (10 atoms, 4×4×4 k-mesh, further k-points of its own for the field's response): 22 s on 16 vCPUs (AMD EPYC)."]}}